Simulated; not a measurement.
{"formula": "ZnGa2S4", "space_group": "P-42m", "property": "band gap", "method": {"name": "HSE06, without phonons or spin–orbit coupling, but for the values that name the coupling", "program": "dft", "known_error": "In our tests on 150 semiconductors to which it gave 1 to 4 eV, HSE06 missed the measured gap by 0.3 eV on average, and was up to about 1 eV too narrow in ionic ones."}, "notes": ["The remaining notes are on the crystal's structure and ground state.", "A real form can lie above another if it is made at high pressure or temperature. DFT can also misrank two forms, as r²SCAN puts rutile above anatase, and hcp Co above bcc."], "caution": "The crystal's structure or ground state is in some doubt; see the notes after the results.", "structure": {"cell": {"a": 5.191, "c": 5.387}, "sites": [["Zn", "1a", 0, 0, 0], ["Ga", "2f", 0.5, 0, 0.5], ["S", "4n", 0.2621, 0.2621, 0.2453]], "relaxed_in": "r²SCAN", "starting_structure": "a calculated one from the Materials Project"}, "values": {"band_gap_eV": 3.18, "gap_type": "direct", "valence_top_at": "Γ", "conduction_bottom_at": "Γ", "least_direct_gap_eV": 3.18, "band_gap_with_spin_orbit_eV": 3.16}, "ground_state": {"method": "r²SCAN", "program": "dft", "energy_above_hull_meV_per_atom": 9, "band_gap_eV": 2.54, "magnetic_order": "none"}, "notes_on_the_results": {"notes": ["The gap with spin–orbit coupling is HSE06's, less the 0.02 eV that the coupling takes from the gap in r²SCAN on this structure.", "The remaining notes are on the crystal's structure and ground state.", "The crystal lies 9 meV per atom above another structure of this formula, one from the Materials Project in space group I-4."]}, "run_times": {"this_property": ["HSE06 single point with band energies, 2 runs (7 atoms, 54 k-points): 10 s (bands at 1 k-point) and 15 s (bands at 4 k-points) on 16 vCPUs (AMD EPYC).", "r²SCAN+SOC single point with band energies (7 atoms, 54 k-points, with a search for the band edges over many further k-points): 17 s on 16 vCPUs (AMD EPYC).", "Together these used 11 vCPU-minutes.", "Of these, the runs added for a study of the band edges with spin–orbit coupling (methods run: r²SCAN+SOC) used 4.5 vCPU-minutes.", "A calculation may also rest on runs that weren't added for it."]}}